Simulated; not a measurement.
{"formula": "Sr2Zn", "space_group": "C2/m", "property": "electric field gradients and quadrupole couplings", "method": {"name": "r²SCAN", "program": "dft", "known_error": "In our tests on 74 crystals, 83 quadrupole couplings of various elements lay typically 10% from the measured ones, and within 25% four times in five, though small ones can be far off."}, "notes": ["The gradients are for atoms at rest. Vzz is the tensor's principal value of largest size. A coupling is the size of eQVzz/h, for the isotope's tabulated quadrupole moment Q (Stone, IAEA, INDC(NDS)-0833, 2021). A site's number counts its element's sites in the structure's order."], "caution": "Some of these results are doubtful; see the notes after them.", "structure": {"cell": {"a": 14.585, "b": 4.346, "c": 9.506, "beta": 127.39}, "sites": [["Sr", "4i", 0.0828, 0, 0.3813], ["Sr", "4i", 0.3215, 0, 0.9138], ["Zn", "4i", 0.3958, 0, 0.338]], "relaxed_in": "r²SCAN", "starting_structure": "a calculated one from the Alexandria database"}, "values": {"sites": {"Sr1": {"Vzz_1e21_V_per_m2": 2.96, "asymmetry": 0.32, "isotope": "87Sr", "quadrupole_coupling_size_MHz": 21.8, "highest_NQR_line_MHz": 3.6}, "Sr2": {"Vzz_1e21_V_per_m2": 2.02, "asymmetry": 0.61, "isotope": "87Sr", "quadrupole_coupling_size_MHz": 14.9, "highest_NQR_line_MHz": 2.4}, "Zn": {"Vzz_1e21_V_per_m2": -4.86, "asymmetry": 0.28, "Vzz_axis": "towards a neighbouring Zn", "isotope": "67Zn", "quadrupole_coupling_size_MHz": 14.3, "highest_NQR_line_MHz": 4.23}}}, "ground_state": {"method": "r²SCAN", "program": "dft", "energy_above_hull_meV_per_atom": 20, "magnetic_order": "none"}, "notes_on_the_results": {"notes": ["At Sr1 and Sr2, a coarser mesh of k-points may change the gradient by up to a quarter, or by 0.04 × 10²¹ V/m² where it is small.", "The remaining notes are on the crystal's structure and ground state.", "Another structure of this formula, one built by analogy with a form of Sr₂Mg, in space group I4/mmm, lies 15 meV per atom below the crystal."]}, "run_times": {"this_property": ["r²SCAN single point with electric field gradients, 2 runs (6 atoms): 14 s (882 k-points) and 23 s (1,728 k-points) on 16 vCPUs (AMD EPYC)."]}}